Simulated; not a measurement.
{"material": "amorphous SiO₂/largely crystalline HfO₂ with an oxide layer of 50% Ag and 50% Sn", "family": "dipole layers between amorphous silica and largely crystalline hafnia", "design": {"dopant": "Ag", "codopant": "Sn", "share": 50}, "added_cations_1e14_per_cm2": {"Ag": 3.63, "Sn": 3.63}, "method": "Learned potentials made this structure. NEP89 quenched the two films, and PET-MAD relaxed them, and then, with every mass set to 25 u, melted the middle of the stack at 5000 K, held it at 3200 K for 4.5 ps, cooled it to 1400 K in 9 ps and then to 100 K, and relaxed it. r²SCAN at 500 eV (PAW, Γ point, dipole correction) then relaxed it for up to 12 steps, towards 0.12 eV/Å. Atoms tagged 0 stayed where the potentials put them, and those tagged 2 moved as one body. The undoped stacks' and crystalline oxides' values were calculated beforehand in the DFT code, with the same PAW files. A threshold shift is the vacuum step of a blank, which is the same stack with a layer of HfO₂, less this stack's.", "check_against_measurements": "This method missed its check: for six elements, differences between mean shifts were 0.32 V off, where 0.25 was allowed and predicting no change gives 0.44. That supports a large change's direction, and not its size. The other quantities are unchecked. No measured shift was compared for Ag. No measured shift was compared for Sn.", "limits": "There is no silicon channel, gate metal or fixed charge, and the layer was put at the interface by hand. The potentials have no explicit long-range electrostatics. PET-MAD's energies favour large dipoles more than r²SCAN's do, so it probably exaggerates differences between layers. The slab's free faces can set its gap. The melt's height is fixed by an assumed volume for each oxide, which the added thickness mostly repeats.", "note": "This is one small glass. Its step scatters from glass to glass by 0.6 to 1.2 V, depending on the layer, so only the mean of many is a prediction. A state's shares are as the DFT code divides it among the atoms, and another division would give other shares.", "zero_of_the_shifts": "The blank only adds HfO₂ to HfO₂, which should shift nothing, yet its vacuum step lies 0.26 ± 0.05 V from that of the stack with no layer, for an unknown cause. So the zero of these shifts is unsure by about that much, and those from the blank were mostly more negative than the measured ones.", "threshold_shift_of_all_cells_V": {"mean": -0.548, "standard_error": 0.089, "cells": 108, "mean_from_the_stack_with_no_layer": -0.274}, "r2SCAN": {"vacuum_step_hafnia_less_silica_eV": -1.142, "slab_gap_eV": 0.6, "highest_filled_state_shares": {"O": 0.43, "Si": 0.01, "Hf": 0.02, "Sn": 0.02, "Ag": 0.53}, "lowest_empty_state_shares": {"O": 0.49, "Si": 0.01, "Hf": 0.01, "Sn": 0.21, "Ag": 0.28}, "threshold_shift_V": -0.466, "largest_force_left_eV_per_angstrom": 0.838, "dopants": {"Ag": {"effective_coordination_number": 4.26, "oxygen_bond_angstrom": 2.376, "share_of_its_oxygens_on_Si": 0.5, "share_of_its_oxygens_on_Hf": 0.56}, "Sn": {"effective_coordination_number": 4.23, "oxygen_bond_angstrom": 2.007, "share_of_its_oxygens_on_Si": 0.2, "share_of_its_oxygens_on_Hf": 0.73}}, "Si_O_Si_bridges": 44, "oxygens_on_one_Si": 8, "O_O_bonds": 0}, "structure_from_the_learned_potentials": {"cell_angstrom": [10.5, 10.5, 29.0], "elements": "O O O Si O Si O Si O O O Si Si O Si O Si O O Si O O O Si Si O O O Si Si O Si O Si O Si O Si O Si O O Si O Si O O O O Si O O O O O O O O O O Si O Si O Si O O O O O Si O Hf Hf O Hf O O O O O O Hf O Hf Hf O Hf O Hf O O O O O Hf Hf Hf O O Hf O Hf O O O O Hf Hf O O O Hf O O O Hf O O Hf O O O Hf O O O O O O Hf O Hf O O O Hf O O Hf O O Hf O O Sn Sn O O O O Ag O Ag O Ag O Ag O Sn O Sn", "tags": "111010011010001111101001000000111001010101100100101101010011110010001110222112122122121111221112111212121121212122121122212221212111212212121221111111111111111111", "positions_angstrom": [[2.461, 5.876, 10.13], [4.075, 1.758, 11.916], [4.434, 0.164, 9.917], [3.048, 6.274, 8.665], [5.621, 5.924, 10.019], [3.704, 4.766, 6.199], [3.866, 1.414, 7.71], [4.586, 0.283, 11.525], [3.848, 8.401, 14.628], [5.513, 8.206, 5.585], [6.425, 4.683, 12.108], [8.765, 9.824, 6.518], [5.03, 0.634, 8.527], [2.208, 0.648, 5.761], [3.98, 8.325, 13.043], [6.127, 10.373, 11.845], [5.676, 7.314, 9.234], [8.044, 8.686, 12.621], [8.5, 1.696, 10.087], [8.962, 6.721, 6.709], [2.976, 7.26, 12.337], [8.94, 5.704, 7.988], [10.147, 10.12, 5.673], [1.837, 6.459, 11.511], [7.987, 1.631, 8.504], [7.657, 6.452, 5.738], [0.04, 3.918, 9.146], [5.44, 9.821, 7.635], [5.764, 9.775, 6.028], [8.961, 4.293, 8.785], [5.502, 7.934, 12.586], [6.655, 8.805, 11.813], [0.841, 1.466, 8.968], [3.611, 1.467, 6.11], [2.461, 5.691, 5.596], [7.461, 3.993, 13.124], [8.666, 0.412, 7.707], [9.141, 1.985, 11.591], [1.766, 6.825, 7.843], [0.812, 10.381, 9.248], [6.324, 6.992, 7.782], [7.781, 4.441, 9.892], [3.822, 3.17, 11.134], [6.371, 1.542, 8.577], [6.106, 6.777, 6.177], [4.415, 5.571, 18.922], [8.414, 3.063, 7.855], [5.112, 5.533, 5.774], [0.607, 7.484, 11.148], [1.471, 6.856, 6.234], [6.496, 8.345, 10.199], [10.019, 9.726, 10.074], [4.819, 0.511, 5.433], [3.675, 4.292, 12.252], [8.879, 8.308, 7.114], [5.158, 3.428, 10.219], [3.632, 4.993, 7.82], [3.628, 3.132, 5.787], [1.189, 5.378, 12.555], [0.25, 2.296, 11.334], [0.532, 9.119, 11.262], [6.848, 5.644, 17.958], [1.202, 9.896, 6.18], [1.726, 8.403, 5.7], [6.286, 4.575, 10.522], [1.096, 9.805, 7.784], [4.09, 7.516, 8.863], [7.354, 10.024, 5.701], [8.663, 3.412, 12.218], [2.484, 3.086, 10.196], [0.924, 2.764, 9.931], [10.402, 6.494, 5.967], [3.972, 9.344, 23.133], [9.228, 9.34, 23.145], [5.118, 0.592, 23.567], [2.385, 9.318, 19.28], [9.152, 7.342, 18.7], [0.192, 2.34, 21.749], [10.446, 0.507, 15.395], [5.444, 5.843, 21.748], [5.114, 4.094, 23.562], [6.561, 7.341, 19.885], [3.968, 5.841, 23.132], [7.974, 2.34, 21.562], [7.143, 2.113, 15.778], [1.309, 0.592, 22.031], [9.382, 1.153, 18.481], [0.378, 0.704, 17.274], [6.789, 2.823, 13.976], [8.06, 5.935, 19.515], [0.195, 9.341, 21.75], [7.97, 5.843, 21.561], [4.102, 10.18, 19.39], [1.751, 4.132, 19.842], [5.969, 4.003, 16.213], [1.304, 7.59, 22.027], [5.414, 3.942, 18.237], [5.553, 0.528, 18.439], [9.188, 4.175, 19.061], [2.678, 0.596, 23.506], [9.167, 9.936, 14.146], [10.371, 7.586, 23.56], [2.46, 5.958, 19.182], [5.114, 7.592, 23.564], [6.744, 4.027, 19.939], [3.438, 3.7, 17.408], [7.932, 0.592, 23.524], [5.489, 7.43, 18.158], [3.969, 2.341, 23.135], [1.493, 0.673, 19.813], [2.717, 5.838, 21.544], [1.814, 9.834, 10.446], [1.306, 4.09, 22.028], [2.723, 9.352, 21.545], [5.137, 1.294, 16.303], [5.449, 9.344, 21.753], [8.13, 2.283, 19.462], [6.067, 9.264, 17.703], [2.675, 4.093, 23.501], [9.226, 2.337, 23.145], [0.189, 5.838, 21.745], [1.519, 7.564, 19.953], [7.929, 7.592, 23.518], [6.56, 4.092, 22.044], [10.371, 4.088, 23.563], [3.447, 7.766, 18.272], [2.722, 2.339, 21.544], [7.939, 5.249, 14.064], [2.675, 7.594, 23.496], [6.834, 0.738, 19.948], [10.283, 7.561, 17.147], [2.517, 0.918, 17.41], [9.224, 5.838, 23.144], [6.838, 2.263, 17.914], [7.928, 4.091, 23.518], [7.978, 9.349, 21.562], [2.501, 2.364, 19.196], [10.376, 0.589, 23.565], [4.489, 2.308, 19.151], [6.564, 0.593, 22.048], [2.454, 2.722, 14.477], [5.448, 2.342, 21.754], [6.559, 7.593, 22.045], [9.57, 8.341, 15.464], [0.85, 9.238, 17.769], [10.155, 4.216, 17.301], [3.383, 2.194, 16.122], [8.968, 0.88, 12.707], [0.94, 2.742, 17.545], [7.629, 0.242, 15.213], [3.648, 9.799, 12.403], [9.477, 6.764, 13.14], [9.237, 5.81, 16.442], [3.753, 6.377, 15.532], [8.789, 3.175, 16.205], [5.859, 9.309, 15.246], [0.366, 9.502, 12.805], [1.516, 0.928, 13.406], [1.05, 5.878, 17.612], [2.643, 4.716, 13.863], [5.919, 6.999, 16.117], [7.275, 5.525, 15.925]]}, "structure_after_r2SCAN": {"cell_angstrom": [10.5, 10.5, 29.0], "elements": "O O O Si O Si O Si O O O Si Si O Si O Si O O Si O O O Si Si O O O Si Si O Si O Si O Si O Si O Si O O Si O Si O O O O Si O O O O O O O O O O Si O Si O Si O O O O O Si O Hf Hf O Hf O O O O O O Hf O Hf Hf O Hf O Hf O O O O O Hf Hf Hf O O Hf O Hf O O O O Hf Hf O O O Hf O O O Hf O O Hf O O O Hf O O O O O O Hf O Hf O O O Hf O O Hf O O Hf O O Sn Sn O O O O Ag O Ag O Ag O Ag O Sn O Sn", "tags": "111010011010001111101001000000111001010101100100101101010011110010001110222112122122121111221112111212121121212122121122212221212111212212121221111111111111111111", "positions_angstrom": [[2.428, 5.774, 10.074], [4.031, 1.768, 11.922], [4.394, 0.176, 9.923], [3.048, 6.274, 8.665], [5.6, 5.925, 10.019], [3.704, 4.766, 6.199], [3.866, 1.414, 7.71], [4.508, 0.279, 11.536], [3.577, 8.015, 14.5], [5.513, 8.206, 5.585], [6.442, 4.674, 12.072], [8.765, 9.824, 6.518], [5.03, 0.634, 8.527], [2.208, 0.648, 5.761], [3.832, 8.254, 12.923], [6.034, 10.353, 11.874], [5.667, 7.304, 9.216], [7.907, 8.646, 12.596], [8.515, 1.706, 10.071], [8.962, 6.721, 6.709], [2.82, 7.328, 12.093], [8.94, 5.704, 7.988], [10.147, 10.12, 5.673], [1.709, 6.457, 11.336], [7.987, 1.631, 8.504], [7.657, 6.452, 5.738], [0.04, 3.918, 9.146], [5.44, 9.821, 7.635], [5.764, 9.775, 6.028], [8.961, 4.293, 8.785], [5.36, 7.901, 12.502], [6.544, 8.786, 11.776], [0.83, 1.466, 8.928], [3.611, 1.467, 6.11], [2.461, 5.691, 5.596], [7.575, 4.028, 13.002], [8.666, 0.412, 7.707], [9.187, 1.994, 11.54], [1.766, 6.825, 7.843], [0.774, 10.387, 9.223], [6.324, 6.992, 7.782], [7.77, 4.444, 9.873], [3.827, 3.154, 11.079], [6.371, 1.542, 8.577], [6.106, 6.777, 6.177], [4.201, 5.641, 18.423], [8.414, 3.063, 7.855], [5.112, 5.533, 5.774], [0.474, 7.409, 10.894], [1.471, 6.856, 6.234], [6.453, 8.366, 10.17], [9.943, 9.736, 9.99], [4.819, 0.511, 5.433], [3.672, 4.305, 12.192], [8.879, 8.308, 7.114], [5.167, 3.412, 10.197], [3.632, 4.993, 7.82], [3.628, 3.132, 5.787], [1.071, 5.398, 12.433], [0.313, 2.246, 11.308], [0.406, 9.03, 11.146], [6.736, 5.862, 17.671], [1.202, 9.896, 6.18], [1.726, 8.403, 5.7], [6.281, 4.577, 10.487], [1.096, 9.805, 7.784], [4.09, 7.516, 8.863], [7.354, 10.024, 5.701], [8.799, 3.469, 12.116], [2.494, 3.065, 10.153], [0.934, 2.753, 9.888], [10.402, 6.494, 5.967], [3.666, 9.374, 22.86], [8.922, 9.37, 22.872], [4.812, 0.622, 23.294], [2.156, 9.397, 19.105], [9.027, 7.363, 18.532], [-0.114, 2.37, 21.475], [10.372, 0.367, 15.166], [5.138, 5.873, 21.475], [4.808, 4.124, 23.289], [6.354, 7.402, 19.632], [3.662, 5.871, 22.859], [7.668, 2.37, 21.289], [7.237, 2.121, 15.587], [1.003, 0.622, 21.757], [9.18, 1.181, 18.252], [0.211, 0.778, 17.024], [6.954, 2.787, 13.782], [7.886, 5.967, 19.284], [-0.111, 9.371, 21.477], [7.663, 5.873, 21.288], [3.623, 10.814, 19.271], [1.606, 4.146, 19.602], [6.335, 4.13, 15.925], [0.998, 7.62, 21.753], [5.419, 4.143, 17.764], [5.197, 0.732, 18.144], [8.992, 4.186, 18.856], [2.372, 0.626, 23.232], [8.991, 9.856, 13.99], [10.065, 7.616, 23.287], [2.314, 5.999, 19.051], [4.808, 7.622, 23.29], [6.488, 4.101, 19.595], [3.671, 4.27, 16.192], [7.626, 0.622, 23.25], [5.32, 7.537, 17.944], [3.663, 2.371, 22.862], [1.087, 0.674, 19.546], [2.411, 5.868, 21.27], [1.726, 9.807, 10.454], [0.999, 4.12, 21.755], [2.417, 9.382, 21.272], [5.031, 1.381, 15.932], [5.143, 9.374, 21.48], [7.906, 2.29, 19.209], [5.614, 9.434, 17.513], [2.368, 4.123, 23.228], [8.92, 2.367, 22.872], [-0.117, 5.868, 21.472], [1.236, 7.609, 19.671], [7.623, 7.622, 23.245], [6.254, 4.122, 21.771], [10.065, 4.118, 23.289], [3.36, 7.958, 18.325], [2.416, 2.369, 21.271], [8.084, 5.306, 13.891], [2.369, 7.624, 23.222], [6.476, 0.844, 19.654], [10.208, 7.575, 17.041], [2.365, 0.894, 17.0], [8.917, 5.868, 22.871], [6.646, 2.315, 17.64], [7.622, 4.121, 23.245], [7.672, 9.379, 21.289], [2.275, 2.243, 19.096], [10.069, 0.619, 23.292], [4.058, 2.659, 18.22], [6.258, 0.623, 21.774], [2.138, 2.656, 14.284], [5.142, 2.372, 21.481], [6.253, 7.623, 21.772], [9.347, 8.219, 15.351], [0.694, 9.312, 17.562], [10.108, 4.191, 17.187], [3.284, 2.302, 15.909], [8.97, 0.864, 12.622], [0.976, 2.78, 17.433], [7.536, 0.207, 15.093], [3.575, 9.825, 12.496], [9.81, 6.815, 13.42], [9.211, 5.759, 16.309], [3.917, 6.046, 15.17], [9.041, 2.877, 16.076], [5.561, 9.457, 15.053], [0.216, 9.274, 12.716], [1.346, 0.732, 13.354], [0.973, 5.884, 17.439], [2.411, 4.529, 13.644], [5.832, 7.161, 15.819], [7.315, 5.832, 15.639]]}, "run_times": ["melt and quench of 2 cells with the learned potential PET-MAD, 64 runs (162 atoms): 2,588 to 4,811 s each on 4 vCPUs (AMD EPYC, Intel Xeon).", "r²SCAN relaxation, 127 runs (162 atoms): 123 to 1,212 s each on 16 vCPUs (AMD EPYC, Intel Xeon).", "HSE06 single point, 3 runs (162 atoms): 427 to 565 s each on 16 vCPUs (AMD EPYC)."]}